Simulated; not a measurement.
{"formula": "Mg2ZnMnO4", "space_group": "I-42m", "property": "magnetic ground state among collinear orders", "method": {"name": "r²SCAN+U (U = 1.7 eV on Mn)", "program": "dft", "known_error": "On oxides and halides with a U in our tests, it told rightly whether a magnet has a net moment or is an antiferromagnet in 158 of 184, missed measured ordered moments by 0.3 μB on average, and gave an order to 10 of 11 that really have none. Its competing phases and elements may have used any of our builds. Put on one zero, their energies agreed within 0.13 meV per atom in nine of ten, but about one magnetic run in fifty ended in another state."}, "notes": ["The moments are spins alone, and a site's is that within a sphere whose radius is about 0.4 of its atom's shortest bond.", "In our tests on oxides of divalent Mn or Ni, the gap in r²SCAN with a U was mostly too narrow, by up to 1.8 eV."], "caution": "Some of these results are doubtful; see the notes after them.", "values": {"magnetic_order": "antiferromagnetic", "kind_of_order_is_decided_in_this_method": true, "net_moment_μB_per_formula_unit": 0.0, "site_moments_μB": {"Mn": [4.03, -4.03], "O": [0.04, -0.04]}, "list_of_orders": [{"order": "the ground state's order (spins opposed in all of the Mn–Mn pairs at 4.62 Å and half at 5.63 Å)", "energy_meV_per_magnetic_atom": -3.5}, {"order": "spins opposed in half of the Mn–Mn pairs at 4.62 Å and half at 5.63 Å", "energy_meV_per_magnetic_atom": -2.4}, {"order": "spins opposed in none of the Mn–Mn pairs at 4.62 Å and all at 5.63 Å", "energy_meV_per_magnetic_atom": -0.7}, {"order": "parallel spins", "energy_meV_per_magnetic_atom": 0}]}, "structure": {"cell": {"a": 4.617, "c": 9.164}, "sites": [["Mg", "4d", 0, 0.5, 0.25], ["Zn", "2a", 0, 0, 0], ["Mn", "2b", 0, 0, 0.5], ["O", "8i", 0.2429, 0.2429, 0.1294]], "relaxed_in": "r²SCAN+U (U = 1.7 eV on Mn)", "starting_structure": "a calculated one from the Alexandria database"}, "ground_state": {"method": "r²SCAN+U", "program": "dft", "energy_above_hull_meV_per_atom": 82}, "notes_on_the_results": {"notes": ["By their coarse meshes of k-points, the list's energies can be several meV off.", "Spins are opposed in all of the Mn–Mn pairs at 4.62 Å and in half at 5.63 Å. The spins form alternating (110) layers, 3.3 Å apart.", "This is the lowest state found from four collinear starts. The list's distances and energies, per Mn, are from rougher runs with fewer k-points, on the structure relaxed from parallel spins. With the full k-points, and relaxed only where that promised a gain, this state lies 3.5 meV per Mn below parallel spins. Relaxing this order promised next to no gain, so its structure is the one to which the parallel start relaxed."]}}